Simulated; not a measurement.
{"formula": "Mg3BiSb", "space_group": "P3m1", "property": "piezoelectric response", "method": {"name": "r²SCAN+rVV10, from the Berry phases and stresses of strained cells, the Born charges and the vibrations at Γ, at 0 K, with the response to a field in r²SCAN", "program": "dft", "known_error": "In our tests of r²SCAN on three crystals like wurtzite, d₃₃ was 2 to 20% from the measured one, and a soft crystal's coefficients, or those whose electrons' and atoms' parts largely cancel, can be much further off."}, "notes": ["The coefficients are the independent ones of one domain, in Voigt's notation, with x along a and y in the plane of a and b. e is for a held strain, and d for a free crystal. Both change sign in the inverted crystal.", "The remaining notes are on the crystal's structure and ground state.", "The ground state's two gaps alone don't show whether spin–orbit coupling has inverted the bands.", "Without spin–orbit coupling, the gap in r²SCAN+rVV10 of a compound of Pb, Bi or Po can be far wider than the real one, as it is in PbTe and Bi₂Te₃.", "With spin–orbit coupling a gap in r²SCAN+rVV10 is usually too narrow, unless the bands are inverted, so it needn't be nearer the real one than the gap without."], "caution": "Some of these results are doubtful; see the notes after them.", "values": {"largest_longitudinal_e_C_per_m2": 0.14, "largest_longitudinal_d_pC_per_N": 5.3, "largest_shear_d_pC_per_N": 10.2, "size_of_hydrostatic_d_pC_per_N": 0.9, "largest_longitudinal_g_mV_m_per_N": 22.5, "largest_thickness_coupling_k2_percent": 0.1, "largest_shear_thickness_coupling_k2_percent": 0.5, "largest_clamped_film_e31f_C_per_m2": 0.2, "largest_harvesting_figure_GPa": 0.16, "e_C_per_m2": {"e15": -0.07, "e22": 0.1, "e31": -0.04, "e33": -0.03}, "d_pC_per_N": {"d15": -7.0, "d22": 3.7, "d31": -0.3, "d33": -0.2}, "elastic_constants_GPa": {"C11": 77.8, "C12": 38.8, "C13": 21.7, "C33": 84.3, "C44": 16.4, "C14": -6.4}}, "structure": {"cell": {"a": 4.599, "c": 7.295}, "sites": [["Mg", "1a", 0, 0, 0], ["Mg", "1b", "1/3", "2/3", 0.2624], ["Mg", "1c", "2/3", "1/3", 0.6403], ["Bi", "1a", 0, 0, 0.412], ["Sb", "1b", "1/3", "2/3", 0.8627]], "relaxed_in": "r²SCAN+rVV10", "starting_structure": "a calculated one from the Materials Project"}, "ground_state": {"method": "r²SCAN+rVV10", "program": "dft", "energy_above_hull_meV_per_atom": 6, "magnetic_order": "none"}, "notes_on_the_results": {"notes": ["The longitudinal e is largest in size along (x, y, z) = (0.00, −0.92, 0.40), at −0.14 C/m². Of that, +0.05 comes from the electrons with the atoms held, and −0.19 from the atoms' shifts, to which the vibration at 124 cm⁻¹ (94% Mg, by kinetic energy) gives −0.14.", "A plate's most nearly longitudinal thickness vibration has a coupling k² of up to 0.1%, with the plate's normal along (x, y, z) = (0.00, −0.87, 0.49). Along it, the static permittivity with the cell held is 26.9, and the stiffness against stretching is 61 GPa. A shear thickness vibration's k² is up to 0.5%, with the normal along a. Its motion is along (x, y, z) = (0.00, 0.62, 0.79), with an e of 0.12 C/m² in size and a stiffness at zero field of 11.4 GPa. The static permittivity along that normal is 26.3.", "In a film that its substrate holds in the plane, the transverse coefficient e₃₁,f, which is the charge on its faces for a stretch in the plane, is up to 0.20 C/m² in size, with the film's normal along (x, y, z) = (0.00, −1.00, 0.01). With that normal, e₃₁,f is +0.20 C/m² for a stretch along (x, y, z) = (1.00, 0.00, 0.00), against +0.04 for one across that. Of the +0.20, −0.05 comes from the electrons with the atoms held, and +0.25 from the atoms' shifts, to which the vibration at 124 cm⁻¹ (94% Mg, by kinetic energy) gives +0.23. The harvesting figure e₃₁,f²/ε is up to 0.16 GPa, with the normal along (x, y, z) = (0.00, −1.00, 0.01), where the film's relative permittivity is 26.3.", "In size, the largest longitudinal d is 5.3 pC/N, along (x, y, z) = (0.00, −0.92, 0.39). The largest voltage coefficient g of a plate with electrodes on its faces, which is d over the free crystal's permittivity, both along its normal, is 22.5 mV m/N, along (x, y, z) = (0.00, −0.93, 0.38). The largest shear coefficient of any cut is 10.2 pC/N in size, with the field along a, and the shear in a plane that contains the field. The hydrostatic coefficient, which is the polarisation that an equal pressure on all sides gives, is 0.9 pC/N in size. For a field along the polar axis, in whichever sense gives the larger result, the least of the three principal strain coefficients is 0.2 pC/N. That is no further from zero than its error of 0.8 pC/N, so its sign isn't settled.", "Spin–orbit coupling more than halves the gap in r²SCAN+rVV10, so these values, which leave it out, may be far off."]}, "run_times": {"this_property": ["r²SCAN+rVV10 finite-difference Γ-point phonons with their ground state (5 atoms, 240 k-points): 82 s on 4 vCPUs (Intel Xeon Platinum 8488C).", "r²SCAN DFPT permittivity and Born charges with their ground state (5 atoms, 240 k-points, further k-points of its own for the field's response): 1.7 min on 4 vCPUs (Intel Xeon 6975P-C).", "r²SCAN+rVV10 single point with Berry-phase polarisation, 5 runs (5 atoms, 245 k-points): 10 to 16 s each on 4 vCPUs (AMD EPYC), summing to 72 s.", "Together these used 17 vCPU-minutes."]}}